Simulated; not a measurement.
{"formula": "La2AgGaSe5", "space_group": "Cmc2_1", "property": "spin–orbit splittings at the band edges", "method": {"name": "r²SCAN with spin–orbit coupling", "program": "dft", "known_error": "In our tests on 11 semiconductors with no atom heavier than tellurium, r²SCAN's split-off energies were typically 5% under the measured ones (in Carrier and Wei, arXiv:cond-mat/0403409), while its gaps are usually too narrow, and its spin splittings have had only one test against measurement (Sakano et al., arXiv:1205.3005)."}, "notes": ["The bands, and so the gap, were made self-consistent with spin–orbit coupling, with no atom moved.", "Coordinates of k are in the reciprocal axes of the conventional cell.", "The remaining notes are on the crystal's structure and ground state.", "r²SCAN+rVV10 puts Cu's and Ag's filled d levels too high, so such a compound's gap is typically 0.6 to 1.1 eV too narrow, and can close."], "values": {"r²SCAN_gap_without_the_coupling_eV": 1.09, "r²SCAN_gap_with_the_coupling_eV": 1.07, "valence_top_at": "near k = (0.19, 1, 0)", "conduction_bottom_at": "Γ", "valence_spin_splitting_meV": 18, "conduction_spin_splitting_meV": 0, "conduction_spin_splitting_coefficient_α_eV_Å": 0.24}, "structure": {"cell": {"a": 4.09, "b": 18.306, "c": 11.898}, "sites": [["Ag", "4a", 0, 0.2245, 0], ["La", "4a", 0, 0.1214, 0.3393], ["La", "4a", 0, 0.1277, 0.7219], ["Ga", "4a", 0, 0.4315, 0.5717], ["Se", "4a", 0, 0.0409, 0.9642], ["Se", "4a", 0, 0.2909, 0.348], ["Se", "4a", 0, 0.3157, 0.6658], ["Se", "4a", 0, 0.3671, 0.0267], ["Se", "4a", 0, 0.4979, 0.748]], "relaxed_in": "r²SCAN+rVV10", "starting_structure": "a calculated one from the Alexandria database"}, "ground_state": {"method": "r²SCAN+rVV10", "program": "dft", "energy_above_hull_meV_per_atom": 25, "magnetic_order": "none"}, "notes_on_the_results": {"notes": ["Without the coupling, neither edge is a threefold level that lies clear of the other bands, so no split-off energy is given.", "Spins at the valence edge: the band's two branches lie 18 meV apart, with their spins along [0 1 0]. The edge is a valley away from the k-points at which time reversal makes them meet, so it has no linear coefficient.", "Spins at the conduction edge: the band's two branches lie within 1 meV of each other. Near Γ they part by 2αk, with a linear coefficient α of 0.24 eV Å along [1 0 0] and next to nothing across it. The spins keep mostly to one axis, along [0 1 0]. Their component along it makes up 100% of their squared length, with each direction of k weighted by its splitting squared. Rashba's pattern makes up 51% of the spins' squared length, with the same weights."]}, "run_times": {"this_property": ["r²SCAN single point, 2 runs (18 atoms): 21 s (24 k-points) and 38 s (80 k-points) on 4 vCPUs (AMD EPYC).", "r²SCAN single point with band energies (18 atoms, 24 k-points, bands at 48 k-points): 20 s on 16 vCPUs (AMD EPYC).", "r²SCAN single point with band energies (18 atoms, 24 k-points, bands at 10 k-points): 24 s on 4 vCPUs (AMD EPYC).", "r²SCAN+SOC single point with band energies (18 atoms, 24 k-points, with a search for the band edges over many further k-points): 2.6 min on 16 vCPUs (AMD EPYC).", "Together these used 53 vCPU-minutes."]}}